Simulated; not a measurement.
{"formula": "SrPtSnGe2", "space_group": "I4mm", "property": "relaxed structure and formation energy", "method": {"name": "r²SCAN", "program": "dft", "known_error": "On alloys and other crystals with few anions or none in our tests, it missed measured formation enthalpies by 0.05 eV per atom and volumes by 1.5% on average. Its competing phases and elements may have used any of our builds. Put on one zero, their energies agreed within 0.13 meV per atom in nine of ten, but about one magnetic run in fifty ended in another state."}, "notes": ["A learned potential took the relaxation's first steps, and DFT finished it. No distortion of lower symmetry was looked for, except any that an order of spins or orbitals brings, so the crystal may be unstable against one.", "The values with spin–orbit coupling rest on a further run, with no atom moved. All the others leave it out.", "The hull is built from a list of measured and predicted phases of these elements, in the same method. Most of those were relaxed by a learned potential and then loosely by DFT, which in a few left the potential's cell as it was.", "In our tests the cohesive energies of 22 transition metals missed by 0.4 eV per atom on average, and a compound carries its elements' errors in proportion.", "The states at the Fermi level are averaged over about 0.1 eV.", "The formation energy is relative to fcc Sr (ferromagnetic in r²SCAN, unlike the real metal; the moments lower that metal by about 8 meV per Sr atom), fcc Pt, grey Sn and diamond Ge.", "Our list of phases has no other structure of this formula, so none was compared.", "r²SCAN puts grey tin, the reference for Sn, about 0.1 eV per atom too far below white tin, the metal (against the real difference in Mehl et al., arXiv:2010.07168). So a metal's formation energy can be about 0.1 eV too high for each Sn atom, as our fit to measured intermetallics also finds, with a wide scatter. That changes its energy above the hull only where elemental Sn is a competing phase."], "values": {"formation_energy_eV_per_atom": -0.623, "energy_above_hull_meV_per_atom": 32, "cohesive_energy_eV_per_atom": 4.32, "band_gap_eV": 0.0, "states_at_fermi_level_per_eV_per_atom": 0.34, "unenhanced_sommerfeld_coefficient_mJ_per_K2_per_mol_of_atoms": 0.8, "density_g_per_cm3": 8.05, "volume_Å3_per_atom": 22.56, "magnetic_order": "none", "formation_energy_with_spin_orbit_eV_per_atom": -0.615, "band_gap_with_spin_orbit_eV": 0.0, "states_at_fermi_level_with_spin_orbit_per_eV_per_atom": 0.33, "dimensions_of_bonding": 3, "is_polar": true, "nearest_neighbours_Å": {"Pt–Ge": 2.52, "Pt–Sn": 2.64, "Sr–Sn": 3.46}, "neighbours": {"Sr": "4 Sn at 3.46 Å, 8 Ge (4 at 3.46 and 4 at 3.52 Å) and 5 Pt (1 at 3.61 and 4 at 3.66 Å)", "Pt": "4 Ge at 2.52 Å, 1 Sn at 2.64 Å and 5 Sr (1 at 3.61 and 4 at 3.66 Å)", "Sn": "1 Pt at 2.64 Å, 4 Ge at 2.82 Å and 4 Sr at 3.46 Å", "Ge": "2 Pt at 2.52 Å (135° apart), 2 Sn at 2.82 Å, 4 Ge at 3.29 Å and 4 Sr (2 at 3.46 and 2 at 3.52 Å)"}, "lowest_mixture_of_other_formulas": [{"formula": "SrPtGe3", "space_group": "I4mm", "share_of_atoms": 0.5, "formation_energy_eV_per_atom": -0.657, "structure_is_from": "the Materials Project"}, {"formula": "SrPtSn2Ge", "space_group": "I4mm", "share_of_atoms": 0.5, "formation_energy_eV_per_atom": -0.654, "structure_is_from": "OQMD"}], "energy_above_that_mixture_meV_per_atom": 32}, "structure": {"cell": {"a": 4.655, "c": 10.412}, "sites": [["Sr", "2a", 0, 0, 0], ["Pt", "2a", 0, 0, 0.3472], ["Sn", "2a", 0, 0, 0.601], ["Ge", "4b", 0, 0.5, 0.2539]], "relaxed_in": "r²SCAN", "before_relaxation": {"source": "a calculated one from the Open Quantum Materials Database", "space_group": "I4mm", "cell": {"a": 4.685, "c": 10.529}, "sites": [["Sr", "2a", 0, 0, 0], ["Pt", "2a", 0, 0, 0.3483], ["Sn", "2a", 0, 0, 0.6012], ["Ge", "4b", 0, 0.5, 0.2542]]}}, "notes_on_the_results": {"notes": ["No moments survive from a start with parallel spins."]}, "run_times": {"relaxation_and_ground_state": ["The learned potential PET-MAD, first guess at the structure, which DFT may not use (5 atoms): 13 s on 4 vCPUs (AMD EPYC).", "r²SCAN single point, 4 runs (5 atoms): from 6 s (288 k-points, light settings) to 16 s (864 k-points) on 4 vCPUs (AMD EPYC), summing to 40 s.", "r²SCAN relaxation (5 atoms, 400 k-points, 5 steps): 17 s on 4 vCPUs (AMD EPYC).", "r²SCAN relaxation (5 atoms, 864 k-points, 4 steps): 10 s on 16 vCPUs (AMD EPYC).", "r²SCAN single point with band energies (5 atoms, 400 k-points, bands at 199 k-points): 30 s on 4 vCPUs (AMD EPYC).", "r²SCAN single point with density of states (5 atoms, 243 k-points, 1,944-point k-mesh for the density of states): 20 s on 4 vCPUs (AMD EPYC).", "r²SCAN+SOC single point with density of states (5 atoms, 243 k-points, 1,944-point k-mesh for the density of states): 24 s on 16 vCPUs (AMD EPYC).", "Together these used 17 vCPU-minutes."]}}